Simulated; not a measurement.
{"formula": "La3Zn2Ga9", "space_group": "Immm", "property": "plasma frequency and Fermi velocity", "method": {"name": "r²SCAN", "program": "The DFT code and BoltzTraP2 26.3.1", "known_error": "In our tests on 28 metals, its plasma frequencies missed the measured ones by 13% in the median and were mostly too high, most of all in the magnets Fe and FeSn, at 1.7 and 2.6 times the measured."}, "notes": ["BoltzTraP2 interpolated the bands from 5940 irreducible k-points. The sums over the Fermi surface are at 300 K, without spin–orbit coupling. The plasma frequency is Drude's, unscreened. All electrons are taken to have one mean free path λ, which isn't calculated. Correlations that make electrons heavier are left out."], "structure": {"cell": {"a": 4.341, "b": 10.046, "c": 12.959}, "sites": [["La", "2a", 0, 0, 0], ["La", "4i", 0, 0, 0.3204], ["Zn", "4h", 0, 0.2237, 0.5], ["Ga", "2d", 0.5, 0, 0.5], ["Ga", "8l", 0, 0.272, 0.1413], ["Ga", "8l", 0, 0.3699, 0.3362]], "relaxed_in": "r²SCAN", "starting_structure": "a calculated one from the Alexandria database"}, "values": {"plasma_frequency_eV": 3.93, "rms_fermi_velocity_1e5_m_per_s": 6.41, "resistivity_times_mean_free_path_1e-16_ohm_m2": 22.6, "lowest_plasma_frequency_eV": 3.81, "highest_plasma_frequency_eV": 4.09, "resistivity_times_mean_free_path_along_best_axis_1e-16_ohm_m2": 19.9, "resistivity_times_mean_free_path_along_worst_axis_1e-16_ohm_m2": 25.5}, "ground_state": {"method": "r²SCAN", "program": "dft", "energy_above_hull_meV_per_atom": 61, "magnetic_order": "none"}, "notes_on_the_results": {"notes": ["The plasma frequency is 4.09 eV along a, 3.89 along b and 3.81 along c, with a root mean square of 3.93. On their own k-mesh, these sums have 0.29 states per eV and atom at the Fermi level.", "The resistivity times λ is 19.9 × 10⁻¹⁶ Ω m² along a, 23.1 along b and 25.5 along c, with a harmonic mean of 22.6."]}, "run_times": {"this_property": ["r²SCAN single point with band energies, 14 runs (14 atoms, 160 k-points): from 11 s (bands at 54 k-points) to 1.8 min (bands at 1,980 k-points) on 16 vCPUs (AMD EPYC), summing to 11 min.", "BoltzTraP2, band interpolation and Boltzmann transport, 5 runs (14 atoms): from 5 s (6 bands, 350 irreducible k-points) to 38 s (7 bands, 2,236 irreducible k-points) on 4 vCPUs (AMD EPYC), summing to 63 s.", "BoltzTraP2, band interpolation and Boltzmann transport (14 atoms, 7 bands, 5,940 irreducible k-points): 2.2 min on 32 vCPUs (AMD EPYC).", "Together these used 4.2 vCPU-hours."]}}